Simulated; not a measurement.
{"formula": "TlCa3I8", "space_group": "R-3m", "property": "relaxed structure and formation energy", "method": {"name": "r²SCAN+rVV10", "program": "our DFT code", "known_error": "On layered crystals in our tests, it missed measured formation enthalpies by 0.08 eV per atom and volumes by 1.9% on average. Its competing phases and elements may have used any of our builds. Put on one zero, their energies agreed within 0.13 meV per atom in nine of ten, but about one magnetic run in fifty ended in another state."}, "notes": ["The values with spin–orbit coupling rest on a further run, with no atom moved. All the others leave it out. In our tests on six compounds, our DFT code and VASP differed by 0.01 eV per atom on average in the coupling's effect on the formation energy.", "The hull is built from a list of measured and predicted phases of these elements, in the same method. Most of those were relaxed by a learned potential and then loosely by DFT, which in a few left the potential's cell as it was.", "Without spin–orbit coupling, which lowers free atoms of Tl, Pb, Bi and Po, the cohesive energy is too high.", "The states at the Fermi level are averaged over about 0.1 eV.", "A label such as I1 counts that element's sites, in the structure's order.", "The formation energy is relative to hcp Tl, fcc Ca and solid I₂.", "Our list of phases has no other structure of this formula, so none was compared."], "caution": "Some of these results are doubtful; see the notes after them.", "structure": {"cell": {"a": 8.947, "c": 20.956}, "sites": [["Tl", "3a", 0, 0, 0], ["Ca", "9e", 0.5, 0, 0], ["I", "6c", 0, 0, 0.2486], ["I", "18h", 0.163, 0.837, 0.5807]], "relaxed_in": "r²SCAN+rVV10", "before_relaxation": {"source": "a calculated one from the Alexandria database", "space_group": "C2/m", "cell": {"a": 15.779, "b": 9.122, "c": 9.379, "beta": 125.2}, "sites": [["Tl", "2a", 0, 0, 0], ["Ca", "2b", 0, 0.5, 0], ["Ca", "4e", 0.25, 0.25, 0], ["I", "4i", 0.2521, 0, 0.2348], ["I", "4i", 0.2543, 0, 0.7696], ["I", "8j", 0.0054, 0.2578, 0.7652]]}}, "values": {"formation_energy_eV_per_atom": -1.474, "energy_above_hull_meV_per_atom": 38, "cohesive_energy_eV_per_atom": 3.19, "band_gap_eV": 0.0, "states_at_fermi_level_per_eV_per_atom": 0.33, "unenhanced_sommerfeld_coefficient_mJ_per_K2_per_mol_of_atoms": 0.77, "density_g_per_cm3": 4.59, "volume_Å3_per_atom": 40.36, "magnetic_order": "none", "formation_energy_with_spin_orbit_eV_per_atom": -1.452, "band_gap_with_spin_orbit_eV": 0.0, "states_at_fermi_level_with_spin_orbit_per_eV_per_atom": 0.35, "dimensions_of_bonding": 2, "is_polar": false, "nearest_neighbours_Å": {"Ca–I": 3.13, "Tl–I": 3.2}, "neighbours": {"Tl": "6 I at 3.20 Å [TlI₆ octahedron]", "Ca": "6 I at 3.13 Å [CaI₆ octahedron]", "I1": "3 Ca at 3.13 Å", "I2": "2 Ca at 3.13 Å and 1 Tl at 3.20 Å"}, "lowest_mixture_of_other_formulas": [{"formula": "CaI2", "space_group": "P-3m1", "share_of_atoms": 0.625, "formation_energy_eV_per_atom": -1.849, "structure_is_from": "the Materials Project"}, {"formula": "TlCaI3", "space_group": "Cmcm", "share_of_atoms": 0.208, "formation_energy_eV_per_atom": -1.406, "structure_is_from": "the Materials Project"}, {"formula": "TlI3", "space_group": "Pnma", "share_of_atoms": 0.167, "formation_energy_eV_per_atom": -0.383, "structure_is_from": "the Materials Project"}], "energy_above_that_mixture_meV_per_atom": 38}, "notes_on_the_results": {"notes": ["DFT reaches this structure both by itself and after a learned potential has taken the relaxation's first steps. No distortion of lower symmetry was looked for, except any that an order of spins or orbitals brings, so the crystal may be unstable against one.", "The crystal's relaxation began in space group C2/m with 12 atoms in the primitive cell, and ended within 0.03 Å of the higher symmetry of space group R-3m.", "Through its 6 I, Tl shares edges with 6 Ca. Through its 6 I, Ca shares edges with 2 Tl and 4 Ca.", "The strongest bonds, judged by their lengths, form layers, and the shortest contact between those is I–I at 4.22 Å.", "No moments survive from a start with parallel spins.", "Its Fermi level lies about 0.2 eV below a gap of about 3.1 eV, with 1 hole between them for every 12 atoms.", "In our runs, under 1% of the halogen-rich crystals that began from a measured structure were metals without moments. So the real crystal may distort, split its valences or take moments, and have a gap, though HSE06 seldom opened one in such a metal's own structure."]}, "run_times": {"relaxation_and_ground_state": ["The learned potential PET-MAD, first guess at the structure, which DFT may not use (12 atoms): 13 s on 4 vCPUs (AMD EPYC).", "Our DFT code, r²SCAN+rVV10 single point, 3 runs (12 atoms): from 26 s (48 k-points, light settings) to 42 s (16 k-points, spin-polarised) on 4 vCPUs (Intel Xeon), summing to 1.8 min.", "Our DFT code, r²SCAN+rVV10 single point (12 atoms, 48 k-points, spin-polarised, light settings): 5 s on 16 vCPUs (AMD EPYC).", "Our DFT code, r²SCAN+rVV10 relaxation, 5 runs (12 atoms): from 4 s (36 k-points, 2 steps) to 35 s (192 k-points, 2 steps) on 16 vCPUs, summing to 82 s.", "Our DFT code, r²SCAN+rVV10 single point with band energies (12 atoms, 105 k-points, bands at 139 k-points): 45 s on 16 vCPUs (Intel Xeon).", "Our DFT code, r²SCAN+rVV10 single point with density of states (12 atoms, 48 k-points, 384-point k-mesh for the density of states): 8 s on 16 vCPUs (AMD EPYC).", "Our DFT code, r²SCAN+rVV10+SOC single point with density of states (12 atoms, 48 k-points, 384-point k-mesh for the density of states): 1.8 min on 16 vCPUs (Intel Xeon).", "Together these used 74 vCPU-minutes."]}}